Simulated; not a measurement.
{"formula": "BiPO4", "space_group": "P3_121", "property": "band gap", "method": {"name": "HSE06, without phonons or spin–orbit coupling, but for the values that name the coupling", "program": "dft", "known_error": "In our tests on 56 compounds of Tl, Pb or Bi, HSE06 without spin–orbit coupling missed the measured gap by 0.5 eV on average, and was usually too wide."}, "notes": ["The change that spin–orbit coupling makes to the gap is from HSE06 made self-consistent with it.", "In our tests on 16 gaps under 4 eV, HSE06 with the coupling was 0.2 eV narrower than measured on average, and it can be 1 eV narrower in an ionic crystal.", "The remaining notes are on the crystal's structure and ground state.", "A real form can lie above another if it is made at high pressure or temperature. DFT can also misrank two forms, as r²SCAN puts rutile above anatase, and hcp Co above bcc."], "caution": "The crystal's structure or ground state is in some doubt; see the notes after the results.", "values": {"band_gap_eV": 5.78, "gap_type": "indirect", "valence_top_at": "L", "conduction_bottom_at": "H", "least_direct_gap_eV": 5.9, "least_direct_gap_at": "L", "band_gap_with_spin_orbit_eV": 4.94, "least_direct_gap_with_spin_orbit_eV": 4.99}, "measured": ["Measured on BiPO4 (phase not stated): band gap 4.2 eV (approximate value).", "Measured on BiPO4 (P21/c): optical gap 3.8 eV (from a Tauc plot for an indirect gap, at an unstated temperature, by diffuse reflectance, on a powder).", "Measured on BiPO4 (phase not stated): optical gap 4.2 eV (Tauc-type extrapolation, hydrothermal powder, UV-Vis diffuse reflectance)."], "structure": {"cell": {"a": 7.004, "c": 6.473}, "sites": [["Bi", "3a", 0.4847, 0, "1/3"], ["P", "3b", 0.4388, 0, "5/6"], ["O", "6c", 0.1231, 0.6237, 0.3268], ["O", "6c", 0.158, 0.3931, 0.0382]], "relaxed_in": "r²SCAN", "starting_structure": "a calculated one from the Materials Project"}, "ground_state": {"method": "r²SCAN", "program": "dft", "energy_above_hull_meV_per_atom": 10, "band_gap_eV": 4.94, "band_gap_with_spin_orbit_eV": 4.1, "magnetic_order": "none"}, "notes_on_the_results": {"notes": ["At their nearest, the two edges' k-points lie 0.30 Å⁻¹ apart.", "The remaining notes are on the crystal's structure and ground state.", "The crystal lies 10 meV per atom above another structure of this formula, one from the Materials Project in space group P2_1/c."]}, "run_times": {"this_property": ["HSE06 single point with band energies, 2 runs (18 atoms): 24 s (18 k-points, bands at 2 k-points) and 40 s (3×3×3 k-mesh, bands at 5 k-points) on 16 vCPUs (AMD EPYC).", "HSE06+SOC single point with band energies (18 atoms, 18 k-points, bands at 2 k-points): 3.0 min on 16 vCPUs (AMD EPYC).", "Together these used 64 vCPU-minutes."]}}